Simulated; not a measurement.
{"formula": "TeO2", "space_group": "P4_12_12", "property": "band gap under pressure", "method": {"name": "r²SCAN, from cells of slightly less and more volume with the shape and atoms relaxed, at 0 K", "program": "dft", "known_error": "In our tests of r²SCAN on nine mostly stiff crystals without moments, the gap's dE/d ln V was on average 1.0 eV from the measured one and its dE/dP 7 meV per GPa, though a soft crystal's error per GPa can be many times that."}, "notes": ["The slopes leave out spin–orbit coupling, which can change them.", "The remaining notes are on the crystal's structure and ground state.", "The gap in r²SCAN is typically 20 to 30% too narrow, by our tests."], "values": {"gap_slope_with_pressure_meV_per_GPa": 26.0, "gap_slope_with_log_volume_eV": -1.03, "least_direct_gap_slope_with_log_volume_eV": -1.28, "hydrostatic_bulk_modulus_GPa": 39.6}, "measured": ["The measured bulk modulus is 45.3 GPa, at 303 K, by resonant ultrasound spectroscopy, on a single crystal (Ogi et al., Physical Review B, 2004).", "Crystals usually soften as they warm, so a modulus that is measured at room temperature tends to lie below the true one at 0 K.", "Measured: bulk modulus 46.75 GPa (tetragonal, 298 K, isothermal, Hill average from single-crystal constants, ultrasonic pulse).", "Measured: bulk modulus 44.4 GPa (paratellurite, powder, isothermal, diamond anvil cell XRD).", "Measured: bulk modulus 47.35 GPa (tetragonal, 298 K, adiabatic, Hill average from single-crystal constants, ultrasonic pulse)."], "structure": {"cell": {"a": 4.845, "c": 7.704}, "sites": [["Te", "4a", 0.0299, 0.0299, 0], ["O", "8b", 0.1389, 0.262, 0.184]], "relaxed_in": "r²SCAN", "starting_structure": "a calculated one from the Materials Project"}, "ground_state": {"method": "r²SCAN", "program": "dft", "energy_above_hull_meV_per_atom": 0, "band_gap_eV": 3.43, "band_gap_with_spin_orbit_eV": 3.34, "magnetic_order": "none"}, "notes_on_the_results": {"notes": ["With 2% less and more volume (steps of 0.02 in ln V), and the shape and atoms relaxed, the pressure changes by +0.85 and −0.73 GPa, which is a bulk modulus of 39.6 GPa. Each 1% of volume changes a by 0.34% and c by 0.30%.", "The r²SCAN gap changes by +21 meV when squeezed and by −20 meV when stretched, so dE/d ln V is −1.03 eV and dE/dP is 26.0 meV per GPa.", "The least direct gap changes by +26 meV when squeezed and by −25 meV when stretched, so its dE/d ln V is −1.28 eV and its dE/dP is 32.3 meV per GPa.", "The remaining notes are on the crystal's structure and ground state.", "The crystal's relaxation began in space group P2_12_12_1 with 12 atoms in the primitive cell, and ended within 0.03 Å of the higher symmetry of space group P4_12_12."]}, "run_times": {"this_property": ["r²SCAN relaxation in a fixed cell, 8 runs (12 atoms, 216 k-points): from 10 s (2 steps) to 60 s (7 steps) on 16 vCPUs, summing to 2.7 min.", "r²SCAN single point with band energies, 3 runs (12 atoms, 75 k-points, bands at 59 k-points): 14 s each on 4 vCPUs (AMD EPYC), summing to 42 s.", "Together these used 46 vCPU-minutes."]}}